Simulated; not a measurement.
{"formula": "PbVO3Cl", "space_group": "Pnma", "property": "spin–orbit splittings at the band edges", "method": {"name": "r²SCAN with spin–orbit coupling", "program": "dft", "known_error": "In our tests on 11 semiconductors with no atom heavier than tellurium, r²SCAN's split-off energies were typically 5% under the measured ones (in Carrier and Wei, arXiv:cond-mat/0403409), while its gaps are usually too narrow, and its spin splittings have had only one test against measurement (Sakano et al., arXiv:1205.3005)."}, "notes": ["The bands, and so the gap, were made self-consistent with spin–orbit coupling, with no atom moved.", "The crystal has an inversion, which with time reversal keeps every level twofold, so no band's spins are split.", "Coordinates of k are in the reciprocal axes of the conventional cell.", "The remaining notes are on the crystal's structure and ground state.", "In our tests on thirteen oxides of pentavalent V, the gap in r²SCAN was from 13% narrower than the measured one to 30% wider, and more often wider."], "structure": {"cell": {"a": 10.026, "b": 5.247, "c": 7.093}, "sites": [["Pb", "4c", 0.1743, 0.25, 0.1051], ["V", "4c", 0.0287, 0.25, 0.5684], ["O", "4c", 0.1405, 0.25, 0.7313], ["O", "8d", 0.0894, 0.0061, 0.3875], ["Cl", "4c", 0.3951, 0.25, 0.4461]], "relaxed_in": "r²SCAN+rVV10", "starting_structure": "a calculated one from the Materials Project"}, "values": {"r²SCAN_gap_without_the_coupling_eV": 2.29, "r²SCAN_gap_with_the_coupling_eV": 2.27, "valence_top_at": "near k = (0.17, 0, 0)", "conduction_bottom_at": "near k = (0, 0, 0.46)", "valence_spin_splitting_meV": 0, "valence_spin_splitting_coefficient_α_eV_Å": 0, "conduction_spin_splitting_meV": 0, "conduction_spin_splitting_coefficient_α_eV_Å": 0}, "measured": ["Measured: band gap 2.25 eV (powder, diffuse reflectance)."], "ground_state": {"method": "r²SCAN+rVV10", "program": "dft", "energy_above_hull_meV_per_atom": 0, "magnetic_order": "none"}, "notes_on_the_results": {"notes": ["Without the coupling, neither edge is a threefold level that lies clear of the other bands, so no split-off energy is given."]}, "run_times": {"this_property": ["r²SCAN single point (24 atoms, 36 k-points): 13 s on 4 vCPUs (AMD EPYC).", "r²SCAN single point (24 atoms, 108 k-points): 11 s on 16 vCPUs (AMD EPYC).", "r²SCAN single point with band energies, 2 runs (24 atoms, 36 k-points): 10 s (bands at 64 k-points) and 13 s (bands at 46 k-points) on 16 vCPUs (AMD EPYC).", "r²SCAN single point with band energies (24 atoms, 36 k-points, bands at 16 k-points): 17 s on 4 vCPUs (AMD EPYC).", "r²SCAN+SOC single point with band energies (24 atoms, 36 k-points, with a search for the band edges over many further k-points): 14 s on 16 vCPUs (AMD EPYC).", "Together these used 15 vCPU-minutes."]}}